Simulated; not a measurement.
{"formula": "Ba2MgAg3Sb4", "space_group": "P-4m2", "property": "plasma frequency and Fermi velocity", "method": {"name": "r²SCAN+rVV10", "program": "The DFT code and BoltzTraP2 26.3.1", "known_error": "In our tests on 28 metals, its plasma frequencies missed the measured ones by 13% in the median and were mostly too high, most of all in the magnets Fe and FeSn, at 1.7 and 2.6 times the measured."}, "notes": ["BoltzTraP2 interpolated the bands from 495 irreducible k-points. The sums over the Fermi surface are at 300 K, without spin–orbit coupling. The plasma frequency is Drude's, unscreened. All electrons are taken to have one mean free path λ, which isn't calculated. Correlations that make electrons heavier are left out."], "structure": {"cell": {"a": 4.832, "c": 11.725}, "sites": [["Ba", "2g", 0, 0.5, 0.2577], ["Mg", "1a", 0, 0, 0], ["Ag", "1b", 0.5, 0.5, 0], ["Ag", "2g", 0, 0.5, 0.6303], ["Sb", "1c", 0.5, 0.5, 0.5], ["Sb", "1d", 0, 0, 0.5], ["Sb", "2g", 0, 0.5, 0.8639]], "relaxed_in": "r²SCAN+rVV10", "starting_structure": "a calculated one from the Alexandria database"}, "values": {"plasma_frequency_eV": 4.13, "rms_fermi_velocity_1e5_m_per_s": 13.3, "resistivity_times_mean_free_path_1e-16_ohm_m2": 38.7, "lowest_plasma_frequency_eV": 0.34, "highest_plasma_frequency_eV": 5.05, "resistivity_times_mean_free_path_along_best_axis_1e-16_ohm_m2": 25.9, "resistivity_times_mean_free_path_along_worst_axis_1e-16_ohm_m2": null}, "ground_state": {"method": "r²SCAN+rVV10", "program": "dft", "energy_above_hull_meV_per_atom": 7, "magnetic_order": "none"}, "notes_on_the_results": {"notes": ["The plasma frequency is 5.05 eV in the ab plane and 0.34 along c, with a root mean square of 4.13. On their own k-mesh, these sums have 0.10 states per eV and atom at the Fermi level.", "The resistivity times λ is 25.9 × 10⁻¹⁶ Ω m² in the ab plane and 4200 along c, with a harmonic mean of 38.7. A product of over 999 isn't given as a value, since it is only rough, and the k-mesh's noise can make it far too low."]}, "run_times": {"this_property": ["r²SCAN+rVV10 single point with band energies, 7 runs (10 atoms, 192 k-points): from 9 s (bands at 40 k-points) to 42 s (bands at 320 k-points) on 16 vCPUs (AMD EPYC), summing to 3.4 min.", "BoltzTraP2, band interpolation and Boltzmann transport, 4 runs (10 atoms, 5 bands): from 6 s (40 irreducible k-points) to 7 s (495 irreducible k-points) on 4 vCPUs (Intel Xeon), summing to 26 s.", "Together these used 56 vCPU-minutes."]}}